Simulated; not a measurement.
{"material": "amorphous Zr₆₈Al₁₆Si₁₆ oxide", "family": "amorphous high-κ oxides", "design": {"base": "Zr", "second": "Si", "second_percent": 16, "third": "Al", "third_percent": 16, "fourth": null, "fourth_percent": 0, "nitrogen": 0}, "nominal_atomic_percent": {"Al": 5.48, "O": 65.75, "Si": 5.48, "Zr": 23.29}, "method": "One cell of this glass, which learned potentials quenched from the melt and DFT then relaxed. One cell's values scatter about the glass's. Springs kept the hot anions from pairing. So fast a quench leaves more disorder than a real glass has, and the composition may really crystallise or unmix. VASP then calculated the cells in r²SCAN+rVV10 at one k-point, without spin. A cell counts as relaxed if no force is over 0.15 eV/Å. A learned potential proposes how the ions follow a strain or a field, and directions in which it slides are pinned. That can leave one cell's modulus a fifth too high. The moduli are Voigt's averages, an upper bound. Neighbours are counted within 1.32 times the cation's usual distance to its three nearest anions, and their means are over the cations. The mean bond length averages each kind of bond's median. The formation energy is from the elements' crystals and molecules, whose runs had their own cutoff and k-meshes, with no correction. The electrons' responses are plain r²SCAN's. The spectrum is of independent electrons on a finer mesh, with the empty bands raised by HSE06's shift. Tauc's line is fitted where α is 30,000 to 200,000 per cm, and no gap is given where it ends well below the cells' lowest transitions. The index is at 633 nm, from ε∞ in a finite field, with that spectrum's dispersion.", "check_against_measurements": {"summary": "Against measurements on dense films and bulk glasses of oxides and oxynitrides, this method's mean error, and its root-mean-square error in a change, were: density 1% low and 5% (45 cases); Young's modulus 18% low and 21% (29 cases); index 1% high and 3% (34 cases); dielectric constant κ 3% low and 37% (76 cases); Tauc gap 13% low and 23% (31 cases, and 1 with no value). Over amorphous materials of all sorts, they were 1% high and 2% for 50 bond lengths, and 1% high and 13% for 53 coordination numbers. No formation energy or thermal conductivity was compared.", "properties": {"density": {"bar": "met", "least_change_taken_as_resolved": "12%"}, "Young's modulus": {"bar": "missed, with an error in a change of 21% (23% among films), against a bar of 11% and 64% for predicting no change", "least_change_taken_as_resolved": "26%"}, "refractive index": {"bar": "missed, with an error in a change of 4.1% among films, against a bar of 3.5% and 19% for predicting no change", "least_change_taken_as_resolved": "7%"}, "dielectric constant κ": {"bar": "missed, with an error in a change of 37% (45% among films), against a bar of 15% and 90% for predicting no change", "least_change_taken_as_resolved": "57%"}, "Tauc gap": {"bar": "missed, with an error in a change of 23%, against a bar of 9% and 39% for predicting no change", "least_change_taken_as_resolved": "26%"}, "mean bond length": {"bar": "missed, with an error in a change of 2.7% among films, against a bar of 2% and 22% for predicting no change", "least_change_taken_as_resolved": "4%"}, "mean coordination number": {"bar": "missed, with an error in a change of 13% (15% among films), against a bar of 10% and 69% for predicting no change", "least_change_taken_as_resolved": "17%"}}}, "known_limit": "In the comparison with measurements, five of nine films with much La or Zr had a calculated κ of 1.6 to 1.8 times the measured one, though two of LaLuO₃ had a third too little. So a rise in κ that comes from adding either may not be real.", "atoms_in_the_cell": {"Al": 4, "O": 66, "Si": 6, "Zr": 24}, "density_g_per_cm3": 4.878, "youngs_modulus_gpa": 150.995, "mean_coordination": 6.029, "mean_bond_length_angstrom": 2.042, "formation_energy_ev_per_atom": -3.506, "bulk_modulus_gpa": 118.145, "shear_modulus_gpa": 58.662, "failures": [], "structure_from_the_learned_potential": {"cubic_cell_side_angstrom": 10.599, "positions_angstrom": {"Al": [[4.617, 9.237, 5.696], [3.72, 6.157, 0.829], [7.477, 9.511, 6.636], [10.575, 5.085, 7.194]], "O": [[4.941, 7.576, 0.718], [0.586, 6.793, 6.843], [2.763, 9.639, 3.081], [9.188, 1.733, 1.872], [1.806, 2.139, 6.081], [4.585, 2.344, 1.42], [3.851, 5.965, 9.594], [0.553, 7.507, 1.814], [2.939, 3.355, 9.774], [10.566, 4.217, 5.644], [6.627, 4.127, 8.882], [0.348, 0.729, 9.755], [2.082, 8.228, 10.446], [8.206, 5.257, 0.27], [7.355, 8.1, 5.57], [1.636, 8.729, 5.486], [8.317, 7.899, 1.218], [6.225, 7.167, 2.892], [2.373, 0.518, 0.67], [8.407, 6.217, 4.365], [3.277, 7.65, 7.253], [3.157, 6.919, 2.451], [10.08, 8.85, 10.392], [5.701, 1.646, 6.119], [8.219, 10.396, 10.495], [6.633, 4.384, 5.105], [9.353, 2.316, 4.391], [7.788, 10.078, 2.244], [2.251, 4.138, 3.949], [5.601, 1.16, 9.886], [9.545, 9.118, 4.326], [2.808, 1.005, 8.274], [8.811, 5.769, 6.855], [7.979, 0.326, 5.528], [0.569, 0.43, 4.499], [3.511, 10.414, 6.316], [5.761, 9.369, 7.085], [2.596, 6.188, 5.246], [6.731, 1.662, 3.421], [5.004, 10.281, 1.717], [10.281, 4.391, 2.932], [10.253, 10.06, 1.964], [0.067, 3.301, 0.416], [8.965, 8.806, 7.345], [4.643, 7.796, 4.752], [5.749, 5.988, 7.027], [7.562, 4.336, 2.862], [9.993, 1.019, 7.134], [0.239, 6.39, 9.993], [4.764, 2.684, 8.144], [8.02, 2.939, 6.661], [4.355, 2.088, 3.912], [6.788, 7.021, 9.441], [1.603, 1.949, 2.626], [6.936, 2.827, 0.877], [3.901, 4.037, 6.188], [2.117, 5.233, 1.026], [0.379, 7.008, 4.173], [5.169, 4.906, 1.098], [4.196, 9.452, 9.103], [0.94, 9.595, 8.025], [9.857, 4.466, 8.731], [1.582, 4.554, 7.865], [7.668, 0.469, 7.907], [4.658, 5.07, 3.884], [5.326, 10.218, 4.381]], "Si": [[2.035, 7.322, 6.281], [0.604, 7.704, 0.199], [3.401, 4.843, 4.867], [8.899, 9.395, 1.065], [5.595, 1.202, 4.559], [8.445, 1.385, 6.746]], "Zr": [[0.783, 2.641, 4.414], [0.811, 8.904, 3.465], [1.503, 0.082, 6.399], [9.571, 10.207, 8.742], [6.818, 6.681, 0.98], [9.409, 7.481, 5.596], [8.673, 4.256, 4.809], [5.654, 3.591, 2.761], [1.28, 5.734, 2.879], [1.163, 4.59, 9.917], [3.394, 0.88, 2.383], [8.943, 0.425, 3.652], [4.807, 7.318, 8.616], [5.978, 3.833, 6.918], [8.841, 3.721, 1.446], [6.608, 0.79, 1.075], [8.077, 5.496, 8.812], [6.321, 6.525, 4.861], [2.271, 10.03, 9.571], [4.539, 8.391, 2.689], [4.91, 0.477, 8.031], [0.44, 1.392, 1.007], [5.042, 3.231, 10.186], [2.795, 3.0, 7.678]]}}, "structure_relaxed_by_dft": {"cubic_cell_side_angstrom": 10.623, "positions_angstrom": {"Al": [[4.686, 9.241, 5.732], [3.67, 6.033, 0.995], [7.498, 9.52, 6.649], [10.568, 5.104, 7.207]], "O": [[4.831, 7.565, 0.711], [0.576, 6.812, 6.895], [2.761, 9.687, 3.077], [9.22, 1.801, 1.872], [1.854, 2.124, 6.086], [4.703, 2.301, 1.435], [3.45, 6.024, 9.804], [0.577, 7.556, 1.842], [3.04, 3.383, 9.753], [10.594, 4.207, 5.649], [6.636, 4.03, 8.855], [0.305, 0.752, 9.818], [2.131, 8.428, 10.525], [8.144, 5.321, 0.124], [7.359, 8.116, 5.569], [1.676, 8.731, 5.548], [8.268, 7.94, 1.131], [6.189, 7.177, 2.842], [2.392, 0.689, 0.657], [8.396, 6.246, 4.335], [3.246, 7.651, 7.46], [3.128, 6.916, 2.524], [10.121, 8.88, 10.425], [5.758, 1.567, 6.088], [8.243, 10.43, 10.507], [6.654, 4.094, 4.861], [9.392, 2.296, 4.407], [7.827, 10.106, 2.238], [2.227, 4.192, 4.021], [5.65, 1.15, 9.897], [9.586, 9.145, 4.34], [2.793, 1.036, 8.257], [8.864, 5.751, 6.745], [8.033, 0.299, 5.53], [0.596, 0.41, 4.524], [3.55, 10.389, 6.359], [5.794, 9.422, 7.129], [2.654, 6.214, 5.395], [6.77, 1.611, 3.381], [5.013, 10.274, 1.72], [10.232, 4.406, 2.935], [10.282, 10.097, 1.969], [0.091, 3.369, 0.37], [8.97, 8.794, 7.377], [4.674, 7.792, 4.799], [6.183, 5.712, 6.831], [7.593, 4.482, 2.702], [10.054, 0.999, 7.137], [0.434, 6.463, 10.063], [4.801, 2.624, 8.107], [8.09, 2.926, 6.659], [4.388, 2.069, 3.917], [6.504, 6.973, 9.425], [1.618, 1.972, 2.674], [6.999, 2.826, 0.824], [3.947, 4.033, 6.187], [2.113, 5.072, 1.193], [0.381, 7.03, 4.219], [5.161, 4.898, 1.1], [4.151, 9.616, 9.238], [0.921, 9.64, 8.056], [9.806, 4.665, 8.764], [1.543, 4.519, 7.876], [7.726, 0.473, 7.908], [4.665, 5.103, 3.904], [5.342, 10.196, 4.367]], "Si": [[2.051, 7.343, 6.406], [0.679, 7.805, 0.235], [3.412, 4.886, 4.903], [8.922, 9.426, 1.057], [5.63, 1.16, 4.522], [8.513, 1.372, 6.73]], "Zr": [[0.803, 2.63, 4.46], [0.832, 8.929, 3.503], [1.527, 0.069, 6.415], [9.572, 10.225, 8.761], [6.799, 6.669, 0.942], [9.422, 7.496, 5.605], [8.73, 4.277, 4.724], [5.74, 3.618, 2.794], [1.2, 5.714, 2.912], [1.277, 4.687, 9.94], [3.421, 0.913, 2.371], [8.985, 0.428, 3.645], [4.48, 7.559, 9.142], [6.06, 3.677, 6.807], [8.83, 3.779, 1.285], [6.614, 0.789, 1.095], [7.915, 5.538, 8.639], [6.355, 6.497, 4.837], [2.176, 10.224, 9.606], [4.511, 8.41, 2.731], [4.926, 0.486, 8.034], [0.44, 1.494, 1.04], [5.124, 3.182, 10.168], [2.828, 3.029, 7.667]]}}, "run_times": ["melt and quench on the learned potential PET-MAD-S 1.6 (with VASP's single points, to correct its pressure), 6 runs (97 to 102 atoms): 2,899 to 5,816 s each on 4 vCPUs (AMD EPYC, Intel Xeon).", "r²SCAN+rVV10 relaxation in VASP, 6 runs (97 to 102 atoms): 239 to 868 s each on 16 vCPUs (AMD EPYC).", "r²SCAN response to a field in VASP, 4 runs (97 to 99 atoms): 1,070 to 2,186 s each on 16 vCPUs (AMD EPYC, Intel Xeon).", "r²SCAN+rVV10 force constants in VASP, 4 runs (97 to 99 atoms): 388 to 726 s each on 16 vCPUs (AMD EPYC, Intel Xeon).", "r²SCAN+rVV10 elastic constants in VASP, 6 runs (97 to 102 atoms): 766 to 1,195 s each on 16 vCPUs (AMD EPYC, Intel Xeon).", "HSE06 levels in VASP, 4 runs (97 to 99 atoms): 115 to 248 s each on 16 vCPUs (AMD EPYC, Intel Xeon).", "r²SCAN optical spectrum in VASP, 4 runs (97 to 99 atoms): 705 to 1,226 s each on 16 vCPUs (AMD EPYC, Intel Xeon)."]}